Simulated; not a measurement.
{"material": "amorphous B₆₀N₄₀ at 2.518 g/cm³", "nominal_atomic_percent": {"B": 60.0, "N": 40.0}, "how_its_cells_were_made": "Learned potentials (NEPs) cooled 6 melts of about 100 atoms (starting temperature 3900 to 4500 K) at 8.6 to 35 K/ps, at the stated density. Of several coolings of each, the amorphous one of lowest energy was annealed by the learned potential PET-MAD. The amorphous ones were 5 from NEP89. VASP, in r²SCAN+rVV10 without spin, then relaxed each glass's atoms at 0 K. Springs hindered gas molecules from forming while it was hot. The density is an input. So fast a quench leaves far more dangling bonds than a real film has, and the composition may really crystallise or unmix.", "remarks": ["Some of these results are doubtful; see the notes after them."], "cell": "Number 3 of 5. One cell's values scatter about the glass's.", "atoms_in_the_cell": {"B": 60, "N": 40}, "structure": {"method": "A learned potential's quench, last relaxed in r²SCAN+rVV10 by our DFT code.", "cubic_cell_side_angstrom": 9.272, "positions_angstrom": {"B": [[8.99, 3.56, 8.58], [5.01, 8.99, 3.14], [6.91, 0.3, 9.24], [8.32, 7.33, 1.47], [4.08, 6.96, 4.3], [6.19, 3.4, 8.53], [8.9, 1.46, 0.93], [8.12, 6.93, 3.25], [7.35, 7.39, 6.97], [1.07, 1.98, 6.92], [3.3, 4.93, 7.51], [6.85, 3.05, 5.84], [5.34, 6.22, 8.33], [4.55, 3.82, 6.91], [8.53, 1.45, 7.73], [0.62, 0.54, 2.51], [6.79, 0.42, 2.31], [5.71, 1.36, 3.2], [7.43, 5.16, 7.72], [1.4, 6.36, 1.43], [1.94, 7.4, 5.42], [3.59, 2.31, 3.87], [3.3, 5.15, 5.86], [1.63, 1.59, 0.18], [1.08, 8.44, 0.43], [6.84, 8.4, 1.16], [3.98, 2.52, 9.0], [5.46, 1.47, 4.84], [4.78, 4.64, 8.45], [4.84, 3.58, 1.93], [2.02, 5.99, 6.45], [0.77, 4.07, 0.93], [3.17, 7.41, 9.25], [3.85, 5.73, 1.54], [1.71, 5.07, 7.88], [5.57, 5.18, 5.18], [3.67, 1.28, 1.82], [3.81, 1.38, 6.48], [5.5, 7.51, 0.84], [7.21, 0.34, 6.1], [0.04, 8.54, 6.61], [7.29, 1.97, 2.94], [8.35, 0.84, 2.83], [1.31, 2.88, 4.63], [1.32, 0.47, 4.94], [7.98, 5.79, 5.28], [0.99, 5.0, 2.31], [6.38, 7.5, 4.68], [4.76, 8.9, 8.02], [6.33, 5.57, 2.0], [0.26, 4.92, 3.9], [7.38, 3.55, 2.55], [2.68, 8.7, 3.33], [2.46, 0.05, 7.84], [8.54, 3.6, 5.99], [7.84, 8.43, 2.69], [8.58, 4.73, 2.24], [0.28, 6.06, 6.93], [2.38, 4.08, 2.67], [5.79, 1.88, 7.6]], "N": [[2.39, 3.04, 3.68], [3.63, 4.45, 2.1], [4.98, 3.4, 0.3], [6.78, 8.26, 5.89], [6.14, 4.21, 2.37], [0.91, 0.49, 1.02], [8.42, 5.09, 6.54], [4.61, 7.6, 8.82], [1.39, 1.75, 5.54], [2.78, 7.57, 4.24], [9.14, 2.78, 7.26], [2.8, 6.54, 1.02], [6.64, 6.06, 4.93], [5.18, 7.82, 3.93], [5.69, 3.92, 5.86], [1.54, 0.27, 3.52], [5.21, 6.29, 1.52], [4.25, 5.66, 4.91], [3.06, 1.81, 0.6], [8.04, 1.16, 9.04], [8.46, 0.45, 6.71], [3.71, 9.19, 2.43], [0.39, 2.7, 0.55], [6.36, 1.58, 6.03], [8.83, 7.32, 7.15], [1.6, 1.23, 7.98], [0.26, 3.78, 4.8], [6.61, 6.38, 7.7], [7.76, 6.0, 2.02], [0.78, 4.65, 8.85], [4.52, 2.19, 2.62], [4.2, 2.4, 7.44], [8.92, 6.18, 4.29], [5.81, 0.54, 8.32], [7.53, 4.1, 8.66], [4.05, 1.64, 5.05], [0.42, 7.29, 0.94], [3.69, 0.05, 7.1], [1.16, 8.57, 5.76], [2.18, 8.3, 8.78]]}}, "density": {"method": "It's an input.", "g_per_cm3": 2.52}, "pressure": {"method": "The static pressure at that density, in r²SCAN+rVV10 by our DFT code.", "known_error": "It was within 1.5 GPa of VASP's in 19 films. It depends on the quench, and isn't a prediction of a deposited film's stress.", "gpa": 4.4}, "thermal_conductivity": {"method": "Calculated by the harmonic theory of Allen and Feldman, in r²SCAN+rVV10 without spin, by our plane-wave PAW DFT code. That relaxed the cell's atoms again at its volume, to 0.003 eV/Å, and found its force constants by perturbation theory, at 500 eV and the k-point (¼, ¼, ¼). They were interpolated to 4×4×4 wavevectors, with the long-ranged forces of the Born charges. A mode's diffusivity sums its couplings to the others by the heat flux, and we gave that sum's delta function a Gaussian's standard deviation of 2.3 meV, which is four spacings of the lower half of the modes. The modes have Bose–Einstein statistics, and the structure is frozen at every temperature. Anharmonicity, the long free paths of sound waves, any electrons' heat and a film's interfaces are left out.", "known_error": "It failed its check, and can read far too low. For 17 films of silicon nitride, silicon and carbon at room temperature, it gave a median 0.7 of the measured value, and 0.4 to 1.0 for eight in ten. It told them apart no better than one constant does. Hydrogenated silicon came out at a third of the measured value, and a bulk diamond-like carbon at under a tenth. Three carbon films read 0.8 to 1.5 at room temperature, and 0.4 to 0.9 at 100 K.", "cautions": ["Some of these results are doubtful; see the notes after them."], "at_300_k_w_per_m_k": 1.75, "along_x_y_and_z_at_300_k_w_per_m_k": [1.87, 1.98, 1.4], "by_temperature_w_per_m_k": {"100 K": 0.454, "150 K": 0.813, "200 K": 1.17, "250 K": 1.48, "300 K": 1.75, "400 K": 2.15, "500 K": 2.42, "600 K": 2.6}, "notes_on_the_results": {"cautions": ["In this cell, halving or doubling the Gaussian changes the value at 100 K by 17%."]}}, "dielectric_response": {"method": "Perturbation theory in r²SCAN+rVV10 by our DFT code, on a shifted 2×2×2 mesh, with the ions' part from the harmonic modes at Γ. One soft mode can dominate that part in a cell.", "known_error": "These weren't checked against measurements, and defect levels in a quenched cell's gap can inflate them. In 16 cells the electronic constant was a median 7% above that of a method in VASP, and the static one 11%.", "electronic_dielectric_constant": 6.63, "static_dielectric_constant": 11.7, "mean_born_charges_e": {"B": 1.54, "N": -2.31}}, "notes_on_the_results": {"remarks": ["1 of the 6 melts ended with crystallites or stacked layers, and is left out."]}, "run_times": ["r²SCAN+rVV10 relaxation, perturbation theory with a field and Allen–Feldman sums in our DFT code (100 atoms): 388 s on 16 vCPUs (AMD EPYC)."]}